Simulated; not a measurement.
{"material": "amorphous SiO₂/largely crystalline HfO₂ with an oxide layer of 75% C and 25% La", "family": "dipole layers between amorphous silica and largely crystalline hafnia", "design": {"dopant": "La", "codopant": "C", "share": 75}, "added_cations_1e14_per_cm2": {"C": 5.44, "La": 1.81}, "method": "Learned potentials made this structure. NEP89 quenched the two films, and PET-MAD relaxed them, and then, with every mass set to 25 u, melted the middle of the stack at 5000 K, held it at 3200 K for 4.5 ps, cooled it to 1400 K in 9 ps and then to 100 K, and relaxed it. r²SCAN at 500 eV (PAW, Γ point, dipole correction) then relaxed it for up to 12 steps, towards 0.12 eV/Å. Atoms tagged 0 stayed where the potentials put them, and those tagged 2 moved as one body. The undoped stacks' and crystalline oxides' values were calculated beforehand in the DFT code, with the same PAW files. A threshold shift is the vacuum step of a blank, which is the same stack with a layer of HfO₂, less this stack's. In trials with C alone, no chain of bonds joined the silica to the hafnia in 12 of 16 cells. The shift of such a cell is that of two separate faces with the oxide between them, and not of a bonded gate stack. About half of the carbon was free CO₂.", "check_against_measurements": "This method missed its check: for six elements, differences between mean shifts were 0.32 V off, where 0.25 was allowed and predicting no change gives 0.44. That supports a large change's direction, and not its size. The other quantities are unchecked.", "limits": "There is no silicon channel, gate metal or fixed charge, and the layer was put at the interface by hand. The potentials have no explicit long-range electrostatics. PET-MAD's energies favour large dipoles more than r²SCAN's do, so it probably exaggerates differences between layers. The slab's free faces can set its gap. The melt's height is fixed by an assumed volume for each oxide, which the added thickness mostly repeats.", "note": "This is one small glass. Its step scatters from glass to glass by 0.6 to 1.2 V, depending on the layer, so only the mean of many is a prediction. A state's shares are as the DFT code divides it among the atoms, and another division would give other shares.", "zero_of_the_shifts": "The blank only adds HfO₂ to HfO₂, which should shift nothing, yet its vacuum step lies 0.26 ± 0.05 V from that of the stack with no layer, for an unknown cause. So the zero of these shifts is unsure by about that much, and those from the blank were mostly more negative than the measured ones.", "r2SCAN": {"vacuum_step_hafnia_less_silica_eV": 1.176, "slab_gap_eV": 1.633, "highest_filled_state_shares": {"Si": 0.0, "O": 0.93, "Hf": 0.04, "La": 0.03, "C": 0.0}, "lowest_empty_state_shares": {"Si": 0.06, "O": 0.45, "Hf": 0.0, "La": 0.0, "C": 0.49}, "threshold_shift_V": -3.578, "largest_force_left_eV_per_angstrom": 0.279, "dopants": {"C": {"effective_coordination_number": 2.5, "oxygen_bond_angstrom": 1.236, "share_of_its_oxygens_on_Si": 0.27, "share_of_its_oxygens_on_Hf": 0.13}, "La": {"effective_coordination_number": 5.21, "oxygen_bond_angstrom": 2.405, "share_of_its_oxygens_on_Si": 0.18, "share_of_its_oxygens_on_Hf": 0.45}}, "Si_O_Si_bridges": 45, "oxygens_on_one_Si": 6, "O_O_bonds": 0}, "structure_from_the_learned_potentials": {"cell_angstrom": [10.5, 10.5, 30.0], "elements": "Si O O O O O Si Si Si O O Si O O O O Si O Si O O Si Si O O O Si O O Si O O Si Si O Si O Si O O Si Si Si O O O O O Si O O O O O O O O O Si O O O Si O Si O Si O O O Si O Hf Hf Hf O O O O O O O O O O O O Hf Hf Hf O O Hf Hf Hf O Hf Hf O Hf Hf O O O O O Hf O O O Hf Hf O Hf O O O Hf O Hf O O O O O O O O Hf O O O O O O Hf Hf Hf O Hf O O O O O La O C C O O C La O O C O O O O O O O O O C C", "tags": "11100010111010010101100000010100011110001100100101010010101101101001010122221122211221111112112221212121112211112111221221111222221221212221112211111111111111111111111", "positions_angstrom": [[8.028, 8.017, 10.759], [9.21, 5.294, 9.787], [5.153, 9.796, 10.17], [1.648, 9.165, 5.538], [3.771, 7.743, 5.16], [7.476, 1.032, 5.801], [2.895, 2.436, 12.015], [8.667, 5.42, 8.215], [5.939, 5.986, 11.036], [1.602, 1.406, 12.036], [5.71, 4.679, 10.155], [5.131, 8.196, 5.947], [9.234, 1.119, 12.181], [7.151, 5.95, 8.095], [3.136, 3.356, 7.104], [5.06, 5.808, 12.363], [9.757, 3.975, 6.192], [7.453, 6.592, 11.323], [4.71, 3.02, 7.076], [10.477, 3.044, 10.866], [1.744, 4.325, 9.321], [0.182, 9.459, 6.154], [2.316, 7.725, 5.857], [6.136, 0.165, 7.824], [9.752, 8.157, 5.817], [8.655, 4.036, 7.381], [6.038, 0.501, 6.264], [3.236, 7.94, 9.717], [9.465, 2.635, 5.387], [1.137, 4.175, 10.815], [4.958, 1.707, 6.138], [1.26, 6.576, 5.438], [10.224, 6.617, 6.002], [4.46, 8.418, 10.685], [4.086, 1.977, 12.998], [5.104, 3.162, 10.169], [8.686, 4.997, 13.556], [5.891, 5.716, 7.106], [1.317, 1.88, 8.405], [0.708, 3.971, 6.909], [6.524, 10.08, 9.3], [5.775, 2.112, 12.874], [0.189, 0.71, 8.564], [9.818, 6.382, 7.574], [6.025, 2.518, 11.298], [0.458, 9.828, 7.73], [9.933, 0.17, 5.439], [7.43, 0.576, 10.223], [9.016, 1.282, 6.155], [2.121, 3.934, 12.072], [6.062, 6.858, 5.932], [0.035, 0.43, 10.128], [9.345, 1.273, 7.776], [4.539, 5.926, 7.997], [5.457, 7.248, 10.169], [2.402, 7.455, 7.467], [8.152, 9.178, 11.867], [9.585, 5.311, 5.264], [0.098, 1.478, 11.375], [3.588, 2.68, 10.556], [4.741, 8.423, 7.518], [4.287, 8.301, 12.289], [7.842, 0.317, 11.798], [5.104, 2.772, 8.62], [4.595, 7.046, 13.36], [5.697, 9.625, 5.441], [1.774, 3.389, 7.974], [5.641, 7.105, 14.519], [5.662, 4.224, 6.506], [3.091, 6.54, 13.903], [3.788, 7.325, 8.274], [7.479, 8.688, 9.382], [4.365, 4.536, 24.4], [7.865, 9.788, 24.418], [6.114, 1.871, 23.303], [7.865, 0.756, 23.025], [2.6, 7.398, 21.203], [4.188, 4.96, 19.143], [6.116, 8.494, 24.787], [4.366, 3.282, 22.815], [7.868, 8.537, 22.832], [6.067, 7.422, 21.143], [2.639, 9.923, 20.989], [6.112, 5.683, 24.832], [6.111, 0.437, 24.839], [4.35, 10.229, 19.112], [6.27, 4.656, 20.51], [2.608, 6.142, 19.619], [4.412, 8.818, 20.687], [5.916, 6.213, 19.198], [4.331, 2.176, 19.189], [4.365, 0.755, 23.018], [9.745, 6.254, 19.2], [0.868, 3.538, 20.659], [4.364, 9.79, 24.415], [0.864, 0.756, 23.018], [0.864, 4.537, 24.405], [7.855, 3.476, 20.804], [4.367, 8.535, 22.831], [6.149, 0.878, 19.382], [7.863, 4.535, 24.403], [8.083, 2.968, 16.337], [2.614, 0.44, 24.836], [9.156, 1.345, 17.361], [6.127, 9.938, 20.883], [1.045, 4.902, 19.048], [2.616, 7.125, 23.312], [9.611, 3.244, 24.778], [9.706, 2.133, 21.174], [0.839, 2.259, 19.077], [4.376, 3.546, 20.62], [0.845, 8.806, 20.704], [9.618, 8.496, 24.788], [7.856, 8.693, 20.674], [9.435, 5.439, 17.455], [6.864, 1.326, 17.269], [7.865, 6.011, 23.02], [9.614, 1.874, 23.307], [6.062, 2.143, 21.153], [9.616, 7.127, 23.313], [2.616, 5.684, 24.833], [2.561, 2.138, 21.124], [7.892, 2.193, 19.379], [9.473, 4.641, 20.454], [2.586, 4.663, 21.049], [2.616, 3.244, 24.77], [0.86, 3.283, 22.821], [9.616, 0.439, 24.84], [2.615, 1.873, 23.301], [7.864, 3.284, 22.818], [10.428, 7.41, 13.518], [9.614, 5.684, 24.833], [0.866, 6.008, 23.019], [0.923, 7.45, 19.169], [0.865, 8.534, 22.831], [9.571, 0.815, 19.474], [0.865, 9.79, 24.414], [6.115, 7.126, 23.311], [6.113, 3.242, 24.772], [2.654, 0.835, 19.557], [7.873, 7.182, 19.264], [2.226, 3.522, 16.206], [4.366, 6.009, 23.014], [2.615, 8.496, 24.785], [6.367, 5.601, 17.46], [10.496, 3.554, 17.144], [0.444, 5.724, 11.078], [2.894, 4.482, 15.782], [9.926, 6.162, 10.447], [0.149, 9.678, 13.947], [9.671, 7.392, 21.154], [0.046, 8.545, 13.746], [6.432, 4.961, 15.391], [6.658, 0.694, 12.836], [2.32, 7.889, 15.537], [2.553, 6.815, 15.08], [10.442, 3.664, 14.26], [0.892, 10.27, 19.172], [4.261, 7.465, 19.17], [6.306, 3.146, 13.916], [9.607, 9.89, 20.952], [7.882, 10.127, 19.171], [2.133, 5.676, 15.752], [4.074, 4.511, 15.455], [9.639, 7.402, 10.501], [9.56, 4.325, 13.903], [7.976, 1.864, 16.982]]}, "structure_after_r2SCAN": {"cell_angstrom": [10.5, 10.5, 30.0], "elements": "Si O O O O O Si Si Si O O Si O O O O Si O Si O O Si Si O O O Si O O Si O O Si Si O Si O Si O O Si Si Si O O O O O Si O O O O O O O O O Si O O O Si O Si O Si O O O Si O Hf Hf Hf O O O O O O O O O O O O Hf Hf Hf O O Hf Hf Hf O Hf Hf O Hf Hf O O O O O Hf O O O Hf Hf O Hf O O O Hf O Hf O O O O O O O O Hf O O O O O O Hf Hf Hf O Hf O O O O O La O C C O O C La O O C O O O O O O O O O C C", "tags": "11100010111010010101100000010100011110001100100101010010101101101001010122221122211221111112112221212121112211112111221221111222221221212221112211111111111111111111111", "positions_angstrom": [[7.949, 7.987, 10.783], [9.174, 5.28, 9.785], [5.121, 9.835, 10.119], [1.648, 9.165, 5.538], [3.771, 7.743, 5.16], [7.476, 1.032, 5.801], [2.871, 2.391, 12.018], [8.667, 5.42, 8.215], [5.791, 6.023, 11.079], [1.58, 1.36, 12.038], [5.52, 4.705, 10.22], [5.131, 8.196, 5.947], [9.239, 1.03, 12.191], [7.151, 5.95, 8.095], [3.136, 3.356, 7.104], [4.862, 5.956, 12.37], [9.757, 3.975, 6.192], [7.339, 6.566, 11.304], [4.71, 3.02, 7.076], [10.454, 2.995, 10.848], [1.705, 4.321, 9.325], [0.182, 9.459, 6.154], [2.316, 7.725, 5.857], [6.136, 0.165, 7.824], [9.752, 8.157, 5.817], [8.655, 4.036, 7.381], [6.038, 0.501, 6.264], [3.186, 7.992, 9.669], [9.465, 2.635, 5.387], [1.103, 4.137, 10.829], [4.958, 1.707, 6.138], [1.26, 6.576, 5.438], [10.224, 6.617, 6.002], [4.386, 8.489, 10.652], [4.076, 1.944, 12.968], [5.036, 3.147, 10.178], [8.352, 5.173, 13.527], [5.891, 5.716, 7.106], [1.317, 1.88, 8.405], [0.708, 3.971, 6.909], [6.522, 10.085, 9.309], [5.762, 2.158, 12.87], [0.189, 0.71, 8.564], [9.818, 6.382, 7.574], [5.99, 2.49, 11.256], [0.458, 9.828, 7.73], [9.933, 0.17, 5.439], [7.438, 0.56, 10.236], [9.016, 1.282, 6.155], [2.103, 3.889, 12.066], [6.062, 6.858, 5.932], [0.035, 0.412, 10.117], [9.345, 1.273, 7.776], [4.539, 5.926, 7.997], [5.375, 7.289, 10.165], [2.402, 7.455, 7.467], [8.041, 9.145, 11.893], [9.585, 5.311, 5.264], [0.08, 1.438, 11.389], [3.53, 2.617, 10.529], [4.741, 8.423, 7.518], [4.155, 8.451, 12.233], [7.81, 0.296, 11.83], [5.104, 2.772, 8.62], [4.384, 7.218, 13.347], [5.697, 9.625, 5.441], [1.774, 3.389, 7.974], [5.408, 7.321, 14.504], [5.662, 4.224, 6.506], [2.833, 6.796, 13.786], [3.788, 7.325, 8.274], [7.45, 8.676, 9.384], [4.201, 5.448, 24.183], [7.701, 10.7, 24.202], [5.951, 2.784, 23.087], [7.701, 1.668, 22.809], [2.45, 8.318, 20.975], [4.021, 5.838, 18.936], [5.952, 9.406, 24.571], [4.202, 4.195, 22.599], [7.704, 9.45, 22.616], [5.911, 8.316, 20.914], [2.481, 10.834, 20.77], [5.949, 6.595, 24.616], [5.948, 1.349, 24.623], [4.196, 11.113, 18.9], [6.097, 5.555, 20.343], [2.454, 7.041, 19.408], [4.245, 9.702, 20.47], [5.773, 7.073, 19.015], [4.184, 3.07, 18.968], [4.201, 1.668, 22.801], [9.584, 7.156, 18.963], [0.706, 4.445, 20.457], [4.2, 10.702, 24.198], [0.7, 1.669, 22.802], [0.701, 5.449, 24.189], [7.694, 4.363, 20.582], [4.203, 9.447, 22.615], [5.985, 1.754, 19.218], [7.699, 5.448, 24.187], [8.126, 3.779, 16.047], [2.451, 1.352, 24.619], [9.039, 2.137, 17.156], [5.958, 10.839, 20.696], [0.902, 5.784, 18.825], [2.452, 8.038, 23.096], [9.447, 4.156, 24.562], [9.525, 3.047, 20.958], [0.651, 3.154, 18.878], [4.204, 4.438, 20.414], [0.68, 9.703, 20.494], [9.454, 9.408, 24.572], [7.694, 9.572, 20.463], [9.347, 6.356, 17.206], [6.755, 2.269, 16.964], [7.701, 6.923, 22.803], [9.45, 2.786, 23.091], [5.91, 3.038, 20.929], [9.452, 8.039, 23.097], [2.453, 6.596, 24.616], [2.402, 3.052, 20.886], [7.728, 3.088, 19.135], [9.3, 5.53, 20.188], [2.419, 5.579, 20.842], [2.452, 4.156, 24.554], [0.696, 4.196, 22.605], [9.452, 1.351, 24.623], [2.451, 2.785, 23.085], [7.7, 4.196, 22.602], [10.002, 7.464, 14.084], [9.451, 6.596, 24.617], [0.702, 6.921, 22.803], [0.763, 8.345, 18.958], [0.701, 9.446, 22.615], [9.407, 1.702, 19.294], [0.701, 10.703, 24.198], [5.952, 8.039, 23.095], [5.95, 4.154, 24.556], [2.493, 1.721, 19.342], [7.701, 8.064, 19.027], [1.962, 3.52, 15.815], [4.202, 6.921, 22.798], [2.451, 9.408, 24.569], [6.284, 6.195, 17.375], [10.385, 4.444, 16.982], [0.379, 5.672, 11.122], [2.629, 4.492, 15.455], [9.869, 6.127, 10.492], [-0.494, 9.685, 14.777], [9.498, 8.296, 20.92], [-0.494, 8.572, 14.452], [6.178, 5.187, 15.491], [6.645, 0.733, 12.848], [2.147, 7.892, 15.635], [2.302, 6.895, 15.0], [10.016, 3.586, 13.865], [0.724, 11.159, 18.968], [4.126, 8.341, 18.946], [6.251, 3.276, 13.824], [9.438, 10.793, 20.752], [7.705, 11.012, 18.971], [1.802, 5.688, 15.443], [3.812, 4.626, 15.166], [9.566, 7.358, 10.572], [9.154, 4.353, 13.717], [7.922, 2.679, 16.732]]}, "run_times": ["melt and quench of 2 cells with the learned potential PET-MAD, 64 runs (167 atoms): 2,798 to 6,594 s each on 4 vCPUs (AMD EPYC, Intel Xeon).", "r²SCAN relaxation, 121 runs (167 atoms): 194 to 1,022 s each on 16 vCPUs (AMD EPYC, Intel Xeon).", "HSE06 single point, 4 runs (167 atoms): 457 to 934 s each on 16 vCPUs (AMD EPYC, Intel Xeon)."]}